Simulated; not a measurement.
{"material": "P4₂/n Zr₃Ge(100) on P6/mmm SrPd₅(10-10)", "family": "joints between two conductors", "design": {"substrate": "SrPd5", "film": "Zr3Ge", "fit": 1}, "method": "One abrupt interface between two stoichiometric slabs in vacuum, at 0 K, with the film strained to the substrate. Indices are on the axes of each space group's standard setting. Each crystal was relaxed beforehand in r²SCAN+rVV10 in VASP. The learned potential PET-MAD ranked its faces and endings, and with D3 chose the arrangement, and but for magnetic metals and some other magnets set the film's thinning and inner displacements and each slab's far face, which DFT holds as they are. r²SCAN+rVV10 in our DFT code (PAW, 480 eV, dipole correction) relaxed up to 6 Å on each side of the interface, and the same atoms of each slab alone, for up to three pairs of endings. The values are those of the pair with the highest work of separation less the cost of its two cuts, which is the potential's less what the bare slabs gain in DFT.", "check_against_measurements": {"summary": "The works were compared with published values for 30 pairs. The 6 pairs of solid elements, whose values rest on estimated surface energies, were 0.27 J/m² off (root mean square), but the 24 of a metal on a carbide, nitride or boride, mostly measured as liquid drops and then raised by 28% (the median by which the solid metals' calculated surface energies exceed their liquids' measured surface tensions), were 1.3 J/m² too high on average, and their differences hardly beat predicting none (1.15 against 1.26 J/m²). The work functions of 41 faces, nearly all of elements, were 0.31 eV off, and 0.11 eV too low on average. Works between other compounds, and the distance, are unchecked. About a fifth of the library was added after this comparison: most of its magnets, ordered alloys and semimetals, every crystal of over 24 atoms, and those with Pr, Nd or a noble gas.", "properties": {"work of separation": {"bar": "missed, with an error in a change of 1.18 J/m², against a bar of 0.45 and 1.44 for predicting no change", "least_change_taken_as_resolved": "1.45 J/m²"}, "contact potential": {"bar": "missed, with an error in a change of 0.41 eV, against a bar of 0.30 and 0.82 for predicting no change", "least_change_taken_as_resolved": "0.45 eV"}}}, "warnings": ["Only those faces of Zr₃Ge that have small cells were tried, so it may have one of lower energy.", "Nothing tests how far the two crystals would react in time, or whether this interface could be grown. Other faces, endings or oxygen contents can give very different values."], "caution": "Some of these results are doubtful; see the notes after them.", "substrate": {"formula": "SrPd5", "space_group": "P6/mmm", "lattice_lengths_A": [5.387, 5.387, 4.39], "face": "(10-10)", "cells_in_the_ending": 1, "outer_planes_before_relaxing": "Pd, Pd₂ at 0.8 Å, Pd at 1.6 Å", "on_the_relaxed_bare_face": "each element's outermost atom lies at a depth of 0.0 Å for Pd and 2.9 Å for Sr", "bare_work_function_eV": 5.34}, "film": {"formula": "Zr3Ge", "space_group": "P4_2/n", "lattice_lengths_A": [11.079, 11.079, 5.46], "face": "(100)", "cells_in_the_ending": 1, "outer_planes_before_relaxing": "Zr₂, Zr at 0.6 Å, ZrGe at 1.2 Å, Zr at 1.5 Å", "on_the_relaxed_bare_face": "each element's outermost atom lies at a depth of 0.0 Å for Zr and 1.0 Å for Ge", "note": "The lattice lengths are the unstrained crystal's, and the bare levels the strained film's.", "bare_work_function_eV": 3.42}, "fit": "2 cells of Zr₃Ge(100) on 5 of SrPd₅(10-10), with [001] along [1-210], in 118.3 Å² and 186 atoms; the film is strained by −0.9% and −1.3% in the plane and +1.0% along its normal", "values": {"work_of_separation_J_per_m2": 4.55, "shortest_distance_across_A": 2.43, "contact_potential_eV": -1.92}, "standard_errors": {}, "definitions": {"work_of_separation_J_per_m2": "The energy to part the interface into two relaxed slabs, with the film still strained.", "shortest_distance_across_A": "The shortest distance between an atom of the substrate and one of the film.", "contact_potential_eV": "The film's work function less the substrate's, on the bare faces that join."}, "search": ["the learned potential PET-MAD, with D3's dispersion, relaxed 48 placings of 6 pairs of endings, and has a work of separation of 4.85 J/m² for this one", "SrPd₅ ends, before relaxing and in one cell of its face, in Pd, Pd₂ at 0.8 Å, Pd at 1.6 Å", "Zr₃Ge ends, before relaxing and in one cell of its face, in Zr₂, Zr at 0.6 Å, ZrGe at 1.2 Å, Zr at 1.5 Å"], "other_endings": ["in the same DFT with Zr₃Ge ending in ZrGe, Zr₂ at 0.7 Å, Zr at 1.3 Å, ZrGe at 1.8 Å, which ranks 0.18 J/m² behind: contact potential −1.75 eV and work of separation 4.36 J/m², with a bare work function of 3.59 eV for Zr₃Ge and Ge–Pd nearest across (its joined cell's furthest atom, of Ge, moved 2.17 Å; less sure, for a rearranged joined cell)", "in the same DFT with Zr₃Ge ending in ZrGe, ZrGe at 0.8 Å, Zr₂ at 1.5 Å, Zr at 2.0 Å, which ranks 0.35 J/m² behind: contact potential −1.49 eV and work of separation 4.21 J/m², with a bare work function of 3.85 eV for Zr₃Ge and Ge–Pd nearest across (its joined cell's furthest atom, of Ge, moved 2.55 Å; less sure, for a rearranged joined cell)"], "bonding": "shortest distance across 2.43 Å (Ge–Pd, the film's atom first); contacts within 1.17 times their covalent radii and 0.7 Å of both atoms' shortest: Ge–Pd 3.4 per nm² at 2.43–2.79 Å, Zr–Pd 42.3 per nm² at 2.54–3.35 Å", "structure": {"cell_A": [[0.0, 5.387, 0.0], [-21.952, 0.0, 0.0], [0.0, 0.0, 43.2]], "symbols": "Sr Pd Pd Pd Pd Pd Sr Pd Pd Pd Pd Pd Sr Pd Pd Pd Pd Pd Sr Pd Pd Pd Pd Pd Sr Pd Pd Pd Pd Pd Sr Pd Pd Pd Pd Pd Sr Pd Pd Pd Pd Pd Sr Pd Pd Pd Pd Pd Sr Pd Pd Pd Pd Pd Sr Pd Pd Pd Pd Pd Sr Pd Pd Pd Pd Pd Sr Pd Pd Pd Pd Pd Sr Pd Pd Pd Pd Pd Sr Pd Pd Pd Pd Pd Sr Pd Pd Pd Pd Pd Ge Zr Zr Ge Zr Zr Zr Zr Ge Zr Zr Ge Zr Zr Zr Zr Ge Zr Zr Ge Zr Zr Zr Zr Ge Zr Zr Ge Zr Zr Zr Zr Ge Zr Zr Ge Zr Zr Zr Zr Ge Zr Zr Ge Zr Zr Zr Zr Ge Zr Zr Ge Zr Zr Zr Zr Ge Zr Zr Ge Zr Zr Zr Zr Ge Zr Zr Ge Zr Zr Zr Zr Ge Zr Zr Ge Zr Zr Zr Zr Ge Zr Zr Ge Zr Zr Zr Zr Ge Zr Zr Ge Zr Zr Zr Zr", "substrate_atoms": 90, "positions_from_the_learned_potential_A": [[-17.56, 2.69, 7.05], [-15.37, 5.39, 6.91], [-17.56, 5.39, 8.46], [-15.37, 1.35, 9.23], [-15.36, 4.04, 9.23], [-17.56, 2.69, 10.05], [-17.56, 0.0, 11.57], [-15.37, 2.69, 11.56], [-17.56, 2.69, 13.11], [-15.37, 4.04, 13.88], [-15.37, 1.35, 13.88], [-17.52, 0.01, 14.68], [-17.64, 2.71, 16.1], [-15.21, 0.0, 16.29], [-17.44, 0.06, 17.61], [-15.09, 1.13, 19.75], [-15.42, 4.0, 18.57], [-17.44, 2.4, 19.26], [-13.17, 2.69, 7.05], [-10.98, 5.39, 6.91], [-13.17, 5.39, 8.46], [-10.98, 1.35, 9.23], [-10.97, 4.04, 9.23], [-13.17, 2.69, 10.05], [-13.17, 0.0, 11.57], [-10.98, 2.69, 11.56], [-13.17, 2.69, 13.11], [-10.98, 4.04, 13.88], [-10.98, 1.35, 13.88], [-13.13, 5.35, 14.65], [-13.68, 2.64, 16.02], [-11.1, 0.7, 16.36], [-12.98, 0.06, 18.33], [-10.64, 1.57, 18.83], [-11.08, 3.55, 17.03], [-13.05, 2.81, 18.81], [-8.78, 2.69, 7.05], [-6.59, 5.39, 6.91], [-8.78, 5.39, 8.46], [-6.58, 1.35, 9.23], [-6.58, 4.04, 9.23], [-8.78, 2.69, 10.05], [-8.78, 0.0, 11.57], [-6.59, 2.69, 11.56], [-8.78, 2.69, 13.11], [-6.59, 4.04, 13.88], [-6.59, 1.35, 13.88], [-8.83, 5.3, 14.86], [-8.41, 2.58, 16.21], [-6.51, 0.09, 16.27], [-8.92, 5.17, 17.83], [-6.91, 1.27, 18.82], [-6.32, 3.81, 18.27], [-8.23, 3.7, 19.97], [-4.39, 2.69, 7.05], [-2.2, 5.39, 6.91], [-4.39, 5.39, 8.46], [-2.19, 1.35, 9.23], [-2.19, 4.04, 9.23], [-4.39, 2.69, 10.05], [-4.39, 0.0, 11.57], [-2.2, 2.69, 11.56], [-4.39, 2.69, 13.11], [-2.2, 4.04, 13.88], [-2.2, 1.35, 13.88], [-4.39, 0.02, 14.63], [-4.33, 2.74, 16.19], [-2.29, 5.24, 16.26], [-4.4, 0.18, 18.13], [-2.25, 1.69, 18.15], [-2.13, 4.3, 19.02], [-4.34, 2.57, 19.88], [-21.95, 2.69, 7.05], [-19.76, 5.39, 6.91], [-21.95, 5.39, 8.46], [-19.76, 1.35, 9.23], [-19.75, 4.04, 9.23], [-21.95, 2.69, 10.05], [-21.95, 0.0, 11.57], [-19.76, 2.69, 11.56], [0.0, 2.69, 13.11], [-19.76, 4.04, 13.88], [-19.76, 1.35, 13.88], [-0.02, 0.0, 14.68], [-21.9, 2.69, 16.05], [-19.74, 5.34, 16.19], [-0.02, 5.35, 17.69], [-19.67, 1.08, 18.62], [-19.56, 3.83, 18.53], [-21.84, 2.5, 19.04], [-20.14, 0.1, 36.29], [-20.87, 2.76, 36.14], [-2.06, 2.72, 35.62], [-2.82, 5.34, 35.56], [-18.08, 1.29, 34.92], [-5.1, 4.08, 34.63], [-0.29, 0.21, 34.53], [-19.36, 4.08, 33.92], [-0.1, 2.95, 33.7], [-4.0, 1.44, 33.56], [-2.54, 4.17, 32.8], [-17.42, 2.62, 32.64], [-20.11, 1.45, 32.43], [-17.28, 5.36, 31.94], [-1.42, 1.6, 31.58], [-21.33, 4.29, 31.3], [-3.77, 0.3, 30.84], [-4.49, 2.96, 30.67], [-18.5, 2.94, 30.08], [-19.25, 0.3, 29.92], [-1.68, 4.31, 29.46], [-21.58, 1.62, 29.19], [-5.73, 5.35, 28.82], [-2.89, 1.48, 28.38], [-5.56, 2.61, 28.09], [-20.5, 4.19, 27.96], [-18.98, 1.43, 27.21], [-0.98, 3.0, 27.07], [-3.65, 4.13, 26.79], [-0.82, 0.26, 26.34], [-17.89, 3.98, 25.97], [-4.87, 1.3, 25.7], [-20.24, 5.39, 25.26], [-20.96, 2.75, 25.07], [-2.03, 2.73, 24.49], [-2.77, 5.35, 24.37], [-18.22, 1.47, 23.92], [-5.15, 4.04, 23.66], [-0.22, 0.45, 23.23], [-19.32, 4.38, 22.81], [-0.09, 3.21, 22.51], [-4.13, 1.5, 22.55], [-2.63, 4.31, 21.64], [-17.26, 2.79, 21.63], [-19.94, 1.98, 21.14], [-17.58, 5.2, 20.22], [-1.72, 1.67, 20.68], [-21.45, 4.83, 20.24], [-9.16, 0.1, 36.29], [-9.89, 2.76, 36.14], [-13.04, 2.72, 35.62], [-13.8, 5.34, 35.56], [-7.1, 1.29, 34.92], [-16.08, 4.08, 34.63], [-11.27, 0.21, 34.53], [-8.38, 4.08, 33.92], [-11.07, 2.95, 33.7], [-14.98, 1.44, 33.56], [-13.51, 4.17, 32.8], [-6.44, 2.62, 32.64], [-9.13, 1.45, 32.43], [-6.3, 5.36, 31.94], [-12.39, 1.6, 31.58], [-10.36, 4.29, 31.3], [-14.75, 0.3, 30.84], [-15.47, 2.96, 30.67], [-7.52, 2.94, 30.08], [-8.27, 0.3, 29.92], [-12.65, 4.31, 29.46], [-10.61, 1.62, 29.19], [-16.7, 5.35, 28.82], [-13.87, 1.48, 28.38], [-16.54, 2.61, 28.09], [-9.52, 4.19, 27.96], [-8.01, 1.43, 27.21], [-11.96, 3.0, 27.07], [-14.63, 4.13, 26.79], [-11.8, 0.26, 26.34], [-6.92, 3.98, 25.97], [-15.84, 1.3, 25.7], [-9.24, 5.3, 25.21], [-10.01, 2.65, 25.07], [-13.01, 2.63, 24.3], [-13.71, 5.3, 24.36], [-7.2, 1.24, 23.77], [-16.05, 3.92, 23.77], [-11.15, 0.05, 23.2], [-8.32, 3.99, 22.71], [-10.88, 2.79, 22.42], [-15.24, 1.18, 22.5], [-14.35, 3.91, 21.0], [-6.44, 2.43, 21.33], [-8.98, 1.17, 20.9], [-5.67, 5.1, 20.54], [-12.5, 1.31, 20.82], [-10.88, 4.15, 19.79]], "relaxed_positions_A": [[-17.56, 2.69, 7.05], [-15.37, 5.39, 6.91], [-17.56, 5.39, 8.46], [-15.37, 1.35, 9.23], [-15.36, 4.04, 9.23], [-17.56, 2.69, 10.05], [-17.56, 0.0, 11.57], [-15.37, 2.69, 11.56], [-17.56, 2.69, 13.11], [-15.37, 4.04, 13.88], [-15.37, 1.35, 13.88], [-17.52, -0.01, 14.68], [-17.68, 2.66, 16.12], [-15.21, -0.05, 16.36], [-17.43, -0.03, 17.68], [-15.07, 1.27, 19.66], [-15.33, 4.06, 18.86], [-17.42, 2.45, 19.27], [-13.17, 2.69, 7.05], [-10.98, 5.39, 6.91], [-13.17, 5.39, 8.46], [-10.98, 1.35, 9.23], [-10.97, 4.04, 9.23], [-13.17, 2.69, 10.05], [-13.17, 0.0, 11.57], [-10.98, 2.69, 11.56], [-13.17, 2.69, 13.11], [-10.98, 4.04, 13.88], [-10.98, 1.35, 13.88], [-13.14, 5.35, 14.64], [-13.74, 2.63, 16.04], [-11.1, 0.74, 16.36], [-12.96, 0.14, 18.3], [-10.54, 1.67, 18.78], [-11.07, 3.55, 16.84], [-12.97, 2.92, 18.76], [-8.78, 2.69, 7.05], [-6.59, 5.39, 6.91], [-8.78, 5.39, 8.46], [-6.58, 1.35, 9.23], [-6.58, 4.04, 9.23], [-8.78, 2.69, 10.05], [-8.78, 0.0, 11.57], [-6.59, 2.69, 11.56], [-8.78, 2.69, 13.11], [-6.59, 4.04, 13.88], [-6.59, 1.35, 13.88], [-8.83, 5.31, 14.84], [-8.39, 2.58, 16.19], [-6.5, 0.1, 16.27], [-8.91, 5.19, 17.73], [-6.98, 1.28, 18.87], [-6.34, 3.79, 18.25], [-8.24, 3.85, 19.98], [-4.39, 2.69, 7.05], [-2.2, 5.39, 6.91], [-4.39, 5.39, 8.46], [-2.19, 1.35, 9.23], [-2.19, 4.04, 9.23], [-4.39, 2.69, 10.05], [-4.39, 0.0, 11.57], [-2.2, 2.69, 11.56], [-4.39, 2.69, 13.11], [-2.2, 4.04, 13.88], [-2.2, 1.35, 13.88], [-4.39, 0.01, 14.61], [-4.33, 2.73, 16.18], [-2.28, 5.2, 16.27], [-4.42, 0.18, 18.12], [-2.26, 1.65, 18.13], [-2.15, 4.26, 19.0], [-4.36, 2.58, 19.84], [-21.95, 2.69, 7.05], [-19.76, 5.39, 6.91], [-21.95, 5.39, 8.46], [-19.76, 1.35, 9.23], [-19.75, 4.04, 9.23], [-21.95, 2.69, 10.05], [-21.95, 0.0, 11.57], [-19.76, 2.69, 11.56], [0.0, 2.69, 13.11], [-19.76, 4.04, 13.88], [-19.76, 1.35, 13.88], [-0.01, 0.0, 14.69], [-21.88, 2.69, 16.05], [-19.72, 5.33, 16.21], [-0.02, 5.35, 17.68], [-19.66, 1.05, 18.66], [-19.57, 3.82, 18.57], [-21.84, 2.46, 19.03], [-20.17, 0.11, 36.28], [-20.91, 2.77, 36.13], [-2.1, 2.74, 35.61], [-2.86, 5.35, 35.55], [-18.12, 1.31, 34.91], [-5.14, 4.1, 34.62], [-0.33, 0.22, 34.52], [-19.4, 4.09, 33.91], [-0.14, 2.96, 33.69], [-4.04, 1.45, 33.55], [-2.58, 4.18, 32.79], [-17.46, 2.64, 32.62], [-20.15, 1.47, 32.42], [-17.32, 5.38, 31.93], [-1.46, 1.61, 31.56], [-21.37, 4.3, 31.29], [-3.81, 0.32, 30.83], [-4.53, 2.97, 30.66], [-18.54, 2.95, 30.07], [-19.28, 0.31, 29.9], [-1.72, 4.32, 29.45], [-21.62, 1.63, 29.18], [-5.76, 5.37, 28.81], [-2.93, 1.5, 28.37], [-5.6, 2.63, 28.07], [-20.53, 4.2, 27.95], [-19.02, 1.44, 27.2], [-1.02, 3.01, 27.06], [-3.69, 4.14, 26.77], [-0.86, 0.27, 26.33], [-17.93, 4.0, 25.96], [-4.9, 1.31, 25.69], [-20.28, 5.36, 25.25], [-20.98, 2.72, 25.08], [-2.09, 2.71, 24.48], [-2.81, 5.35, 24.34], [-18.24, 1.44, 23.92], [-5.15, 3.97, 23.66], [-0.26, 0.4, 23.21], [-19.36, 4.36, 22.77], [-0.12, 3.16, 22.52], [-4.15, 1.5, 22.52], [-2.65, 4.3, 21.61], [-17.38, 2.8, 21.68], [-19.98, 1.91, 21.15], [-17.49, 5.23, 20.28], [-1.75, 1.63, 20.67], [-21.49, 4.79, 20.22], [-9.2, 0.11, 36.28], [-9.93, 2.77, 36.13], [-13.08, 2.74, 35.61], [-13.84, 5.35, 35.55], [-7.14, 1.31, 34.91], [-16.12, 4.1, 34.62], [-11.31, 0.22, 34.52], [-8.42, 4.09, 33.91], [-11.11, 2.96, 33.69], [-15.02, 1.45, 33.55], [-13.55, 4.18, 32.79], [-6.48, 2.64, 32.62], [-9.17, 1.47, 32.42], [-6.34, 5.38, 31.93], [-12.43, 1.61, 31.56], [-10.4, 4.3, 31.29], [-14.78, 0.32, 30.83], [-15.51, 2.97, 30.66], [-7.56, 2.95, 30.07], [-8.31, 0.31, 29.9], [-12.69, 4.32, 29.45], [-10.64, 1.63, 29.18], [-16.74, 5.37, 28.81], [-13.91, 1.5, 28.37], [-16.58, 2.63, 28.07], [-9.56, 4.2, 27.95], [-8.04, 1.44, 27.2], [-12.0, 3.01, 27.06], [-14.67, 4.14, 26.77], [-11.84, 0.27, 26.33], [-6.95, 4.0, 25.96], [-15.88, 1.31, 25.69], [-9.3, 5.31, 25.2], [-10.04, 2.66, 25.06], [-13.06, 2.64, 24.39], [-13.74, 5.29, 24.26], [-7.25, 1.33, 23.79], [-16.06, 3.96, 23.73], [-11.21, 0.17, 23.15], [-8.33, 4.06, 22.74], [-11.02, 2.95, 22.42], [-15.17, 1.34, 22.38], [-13.86, 4.04, 21.36], [-6.46, 2.51, 21.32], [-9.04, 1.32, 20.95], [-5.62, 5.15, 20.49], [-12.46, 1.38, 20.72], [-10.82, 4.28, 19.73]], "largest_force_eV_per_A": 0.038}, "notes_on_the_results": {"warnings": ["The joined cell has rearranged, moving an atom of Pd in SrPd₅ by 1.8 Å, and another search could end elsewhere."]}, "run_times": ["structure search with the learned potential PET-MAD and D3 (186 atoms): 427 s on 16 vCPUs (AMD EPYC).", "r²SCAN+rVV10 relaxation of a slab in our DFT code, 7 runs (90 to 186 atoms): 129 to 4,195 s each on 16 vCPUs (AMD EPYC).", "r²SCAN+rVV10 single point of a slab in our DFT code, 3 runs (186 atoms): 506 to 779 s each on 60 vCPUs (AMD EPYC, Intel Xeon).", "r²SCAN+rVV10 single point of a slab in our DFT code, 4 runs (90 to 96 atoms): 93 to 146 s each on 16 vCPUs (AMD EPYC)."]}